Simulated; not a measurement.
{"formula": "Na2ZnSiO4", "space_group": "Pna2_1", "property": "elastic stiffness", "method": {"name": "r²SCAN, from the stresses under strains of about 1% with the atoms relaxed, at 0 K", "program": "dft", "known_error": "In our tests of r²SCAN on semiconductors and insulators without moments, the bulk modulus was typically 6% from the measured one (167 crystals), and the shear modulus 4%, mostly too high (57)."}, "notes": ["The constants are the independent ones, in Voigt's notation, with x along a and y in the plane of a and b.", "The first three moduli are a polycrystal's, as Hill's means of Reuss's and Voigt's bounds, and they give the sound speeds and the Debye temperature. The hydrostatic bulk modulus is a single crystal's, in the limit of zero pressure. The minimum conductivity is Cahill's estimate of what vibrations alone would carry in the same solid fully disordered, at high temperature, and isn't the crystal's.", "An elastically stable crystal can still have unstable vibrations.", "The remaining notes are on the crystal's structure and ground state.", "The gap in r²SCAN is typically 20 to 30% too narrow, by our tests."], "values": {"bulk_modulus_GPa": 81.0, "shear_modulus_GPa": 33.0, "young_modulus_GPa": 87.3, "poisson_ratio": 0.32, "elastically_stable": true, "elastic_constants_GPa": {"C11": 111, "C12": 38.7, "C13": 90.2, "C22": 117, "C23": 70.3, "C33": 147, "C44": 54.2, "C55": 51.2, "C66": 20.7}, "density_g_per_cm3": 3.37, "hydrostatic_bulk_modulus_GPa": 76.0, "bulk_modulus_bounds_GPa": [76.0, 85.9], "shear_modulus_bounds_GPa": [29.1, 36.9], "universal_anisotropy_index": 1.5, "bulk_over_shear_modulus": 2.45, "young_moduli_along_x_y_z_GPa": [55.5, 83.0, 58.9], "linear_compressibilities_along_x_y_z_per_TPa": [7.45, 6.65, -0.95], "longitudinal_sound_speed_km_per_s": 6.09, "transverse_sound_speed_km_per_s": 3.13, "mean_sound_speed_km_per_s": 3.51, "debye_temperature_K": 449, "minimum_lattice_thermal_conductivity_W_per_m_K": 1.3}, "measured": ["Measured on Na2ZnSiO4 (Pc): density 3.4 g/cm³ (single crystal)."], "structure": {"cell": {"a": 10.816, "b": 5.229, "c": 7.087}, "sites": [["Na", "4a", 0.0921, 0.2525, 0], ["Na", "4a", 0.1571, 0.7883, 0.2468], ["Zn", "4a", 0.1564, 0.7982, 0.7493], ["Si", "4a", 0.094, 0.3034, 0.498], ["O", "4a", 0.0533, 0.7623, 0.9727], ["O", "4a", 0.1094, 0.6132, 0.5248], ["O", "4a", 0.1455, 0.1649, 0.689], ["O", "4a", 0.1694, 0.2196, 0.3067]], "relaxed_in": "r²SCAN", "starting_structure": "a calculated one from the Materials Project"}, "ground_state": {"method": "r²SCAN", "program": "dft", "energy_above_hull_meV_per_atom": 0, "magnetic_order": "none"}, "run_times": {"this_property": ["r²SCAN relaxation in a fixed cell for the elastic constants, 7 runs (32 atoms, 48 k-points): from 7 s (1 step) to 41 s (6 steps) on 16 vCPUs (AMD EPYC), summing to 3.2 min."]}}